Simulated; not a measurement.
{"formula": "ScAlV2O6", "space_group": "P1", "property": "effective masses", "method": {"name": "r²SCAN+U without spin–orbit coupling or phonons, as the bare bands' conductivity masses, averaged over each edge's carriers at 300 K", "program": "The DFT code and BoltzTraP2 26.3.1"}, "notes": ["A carrier's mass is the harmonic mean over directions.", "The distance to the next band is the least at one k-point, among the states within 0.1 eV of the edge.", "A density-of-states mass is that of one band with both spins which would hold as many carriers.", "The moments are held in their order, which a real crystal may have lost at 300 K. Another order, even of nearly the same energy, can halve or double a heavy mass.", "These masses can depend strongly on the U, and with the same U two codes differed by a quarter in one of our tests. Real carriers in such a crystal may hop as small polarons, which are left out.", "Coordinates of k are in the reciprocal axes of the conventional cell.", "The remaining notes are on the crystal's structure and ground state.", "In our tests on oxides, the gap in r²SCAN with a U missed measured ones by 0.5 eV on average, and was about as often too wide as too narrow.", "r²SCAN+U can choose the wrong magnetic order, or give one to a crystal that really has none.", "With a U, an order of the d orbitals can distort a crystal far more than it really does."], "caution": "Some of these results are doubtful; see the notes after them.", "values": {"electron_mass_mₑ": 8.1, "electron_masses_by_direction_mₑ": {"at 21° from [101]": 6.2, "at 21° from [11−1]": 8.1, "at 16° from [1−1−1]": 12}, "electron_density_of_states_mass_mₑ": 8.1, "effective_density_of_conduction_states_at_300_K_per_cm3": 5.7e+20, "conduction_bottom_at": "near k = (0.5, 0.38, 0.38)", "distance_to_the_next_conduction_band_of_its_spin_eV": 0.19, "distance_to_the_conduction_bottom_of_the_other_spin_eV": 0.95, "hole_mass_mₑ": 6.1, "hole_masses_by_direction_mₑ": {"at 17° from [01−1]": 4.3, "at 24° from a": 5.8, "at 17° from [1−1−1]": 12}, "hole_density_of_states_mass_mₑ": 7.9, "effective_density_of_valence_states_at_300_K_per_cm3": 5.6e+20, "valence_top_at": "near k = (0.29, 0.23, 0.25)", "distance_to_the_next_valence_band_of_its_spin_eV": 0.07, "distance_to_the_valence_top_of_the_other_spin_eV": 2.41}, "structure": {"cell": {"a": 5.037, "b": 5.049, "c": 5.399, "alpha": 63.01, "beta": 62.3, "gamma": 60.69}, "sites": [["Sc", "1a", 0, 0, 0], ["Al", "1a", 0.5159, 0.5048, 0.4778], ["V", "1a", 0.2099, 0.1982, 0.3827], ["V", "1a", 0.718, 0.703, 0.8681], ["O", "1a", 0.1291, 0.4219, 0.6693], ["O", "1a", 0.3244, 0.9002, 0.1849], ["O", "1a", 0.4289, 0.7839, 0.6702], ["O", "1a", 0.5937, 0.3142, 0.1909], ["O", "1a", 0.7968, 0.1314, 0.6624], ["O", "1a", 0.8997, 0.5985, 0.1836]], "relaxed_in": "r²SCAN+U (U = 1 eV on V)", "starting_structure": "a calculated one from the Alexandria database"}, "ground_state": {"method": "r²SCAN+U", "program": "dft", "energy_above_hull_meV_per_atom": 51, "magnetic_order": "ferromagnetic"}, "notes_on_the_results": {"notes": ["HSE06 puts the conduction bottom at zone-boundary point k = (0.5, 0.5, 0.5), so the electrons' masses may differ from these.", "The gap of these bands, 1.15 eV, is well under HSE06's, 2.61, but HSE06 can overstate the gaps of such compounds, so either may be the nearer.", "The remaining notes are on the crystal's structure and ground state.", "The crystal's relaxation began in space group R3 with 10 atoms in the primitive cell, and didn't keep that symmetry."], "on_the_method": {"known_error": "We have no test on magnets or on bands as narrow as its electrons' and holes', whose masses depend strongly on the functional and the U, and whose real carriers often hop as small polarons."}}, "run_times": {"this_property": ["r²SCAN+U single point with band energies, 6 runs (10 atoms, 448 k-points, spin-polarised): from 19 s (bands at 2 k-points) to 33 s (bands at 320 k-points) on 16 vCPUs (AMD EPYC), summing to 2.8 min.", "BoltzTraP2, band interpolation and Boltzmann transport (10 atoms, 6 bands, 573 irreducible k-points): 17 s on 4 vCPUs (Intel Xeon).", "Together these used 46 vCPU-minutes."]}}